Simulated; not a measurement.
{"step": "Al(CH3)F* → AlF* + CH3*", "face": "NiAl(110)", "about": "Part of a network of reactions for the thermal atomic layer deposition of NiAl on itself. The slab was cut from the crystal at rev-vdW-DF2's lattice (a = 2.881 Å), and is 6.2 Å thick, with its lowest 50% of atoms held and Al and Ni outermost. In rev-vdW-DF2 it had the lowest surface energy of 8 endings of 5 low-index faces that aren't polar, each in its smallest cell, at chemical potentials midway between those of the film's equilibria with its two neighbouring solids. In rev-vdW-DF2's tests of this slab with Cl, CO and an adatom, a finer k-mesh than the energies' moved an energy of adsorption by up to 0.02 eV (1.2%), a wider cell (where the site was the same) by 0.01 eV (1.1%), and more held layers by 0.04 eV (2.9%), where the percentages are of those energies' mean size.", "method": "Plane-wave PAW DFT in our DFT code. rev-vdW-DF2 made the structures and vibrations, from starts that learned potentials proposed, and r²SCAN+rVV10, optB88-vdW and RPBE are single points on those structures. optB88-vdW is close kin to rev-vdW-DF2, so their agreement shows little, and RPBE has no dispersion, so it binds large fragments too weakly. A star marks what is adsorbed. Each fragment is alone in its cell on a clean face, where a film that grows is crowded and rough. Energies are electronic, with no zero-point energy unless they say so. The slab is Al32Ni32, with its lowest 32 atoms held, in a cell of 0.94 nm² by 22.5 Å, with a dipole correction. Its k-mesh is 2×2 shifted for structures and 3×3 for energies, which are extrapolated from a Gaussian smearing of 0.2 eV. Each energy had a search for lower electronic states. rev-vdW-DF2's also tested for a magnet, and the other methods have spin only where it found one. Wavenumbers are with the slab held still, so by the reduced mass the stretch of a bond to one of its atoms is too low, by up to about half where that atom is much the lighter. Reactants and products are each at their lowest found, and apart, from runs that aren't among those timed here. Atoms count as bonded within 1.22 times the sum of their covalent radii plus 0.1 Å, and hollows of different stacking aren't told apart.", "search": "The learned potential PET-MAD began 18 scans and 40 guesses with the bonds half made, and refined the lowest, which it also tried at 24 other places. Another learned potential climbed from 32 copies of the lowest tops. DFT tried 2 of the lowest paths, and a lower one may exist. Moves between sites and conformers are taken to be faster than the step. One calculator jumped between all these structures, which is the likely cause of any warning on its trajectory's energy.", "known_errors": ["Against 15 barriers of small molecules on Ru, Rh, Ir and NiAl, derived from measurements (three are those of functionals that match molecular beams, one of them RPBE), the mean absolute error was 0.41 eV (46% of the mean size) in rev-vdW-DF2, 0.50 (55%) in r²SCAN+rVV10, 0.35 (39%) in optB88-vdW and 0.16 (18%) in RPBE. On average rev-vdW-DF2 put the 7 from the gas 0.56 eV (77%) too low, the 5 splittings on the surface 0.29 eV (31%) too low and the 3 recombinations 0.28 eV (22%) too high. In rev-vdW-DF2, 29 differences between them of over 0.2 eV (0.87 on average) were 58% off, and 86% had the right sign. So rev-vdW-DF2 missed our pass mark (0.2 eV and 25%, with differences under 50% off and 85% right in sign). RPBE met it. Trends between faces are barely tested. No measured case had a halogen, a precursor or a large ligand, or was on Mo or a silicide.", "In all 26 whole reactions that were checked against tabulated enthalpies (of metal halides, carbonyls and RuO₄), all four methods put the way from the gaseous precursor to the film too far uphill, by a mean 1.6 to 1.9 eV a molecule (47% to 57% of the mean size). Their spread doesn't show this error, and how it's shared among the steps is unknown.", "A random 162 steps were searched again on PET-MAD alone, about three times as hard and from another seed. In rev-vdW-DF2 its top was over 0.1 eV lower (about 14% of a typical barrier) in 24, and that much higher in 11. Only 10 of the lower ones were converged saddles that lead to the products, and those were at most 0.5 eV lower.", "As a test of the program alone, VASP made r²SCAN+rVV10 single points on the same structures for 1099 steps of smaller fragments without spin. Its barriers differed from our DFT code's by a mean 0.004 eV (0.6% of their mean size), and by at most 0.03."], "outcome": "The top is a saddle that was converged on DFT's forces, with a negative curvature along its mode. DFT relaxations from its two sides gave the structures before and after it. Those could stop at 0.05 eV/Å, so either may be a shelf and no true minimum.", "top_above_the_reactants_eV": {"rev-vdW-DF2": 0.91, "r²SCAN+rVV10": 0.92, "optB88-vdW": 0.95, "RPBE": 1.02, "range": "0.11 eV, 12% of their mean size (0.04 eV without RPBE)"}, "reaction_energy_eV": {"rev-vdW-DF2": 0.75, "r²SCAN+rVV10": 0.66, "optB88-vdW": 0.87, "RPBE": 0.88, "range": "0.22 eV, 28% of their mean size (0.21 eV without RPBE)", "signs": "agree"}, "rates": {"about": "By transition-state theory, at kT/h over the highest in free energy of the top and the two sides, with no tunnelling, diffusion or count of equivalent paths. Where two fragments meet, a constant is per site, and is to be multiplied by both coverages. The adsorbate's atoms vibrate harmonically on a rigid slab, with imaginary modes and those under 50 cm⁻¹ raised to that, which understates the entropy of what is loosely bound.", "°C": [200, 300, 400], "forward": {"rev-vdW-DF2_zero_point_change_to_the_top_eV": -0.03, "rev-vdW-DF2_prefactor_over_the_top_at_300_°C_per_s": "1.5e+12", "log10_rate_constant_per_s": {"rev-vdW-DF2": [2.8, 4.4, 5.6], "r²SCAN+rVV10": [2.7, 4.3, 5.5], "optB88-vdW": [2.3, 4.1, 5.3], "RPBE": [1.6, 3.4, 4.7], "range": [1.2, 1.0, 0.9], "range_without_RPBE": [0.5, 0.3, 0.3]}}, "backward": {"rev-vdW-DF2_zero_point_change_to_the_top_eV": 0.0, "rev-vdW-DF2_prefactor_over_the_top_at_300_°C_per_s": "5.8e+12", "log10_rate_constant_per_s": {"rev-vdW-DF2": [11.1, 11.4, 11.6], "r²SCAN+rVV10": [10.0, 10.5, 10.8], "optB88-vdW": [11.9, 12.0, 12.2], "RPBE": [11.2, 11.5, 11.7], "range": [1.9, 1.5, 1.4], "range_without_RPBE": [1.9, 1.5, 1.4]}}}, "in_rev-vdW-DF2": {"apart": {"Al(CH3)F*": "Al to 2 Al and 2 Ni; F to 1 Al", "AlF*": "Al to 2 Al and 2 Ni", "CH3*": "C to 1 Al and 2 Ni"}, "along_the_path": {"before": {"eV_against_the_top_on_the_structures_mesh": -0.91, "parting_Al1–C2_Å": 1.95, "bonded": "Al to 2 Al and 2 Ni; F to 1 Al"}, "top": {"eV_against_the_top_on_the_structures_mesh": 0.0, "parting_Al1–C2_Å": 2.99, "bonded": "Al to 2 Al and 2 Ni; C to 1 Al"}, "after": {"eV_against_the_top_on_the_structures_mesh": -0.05, "parting_Al1–C2_Å": 3.31, "bonded": "Al to 2 Al and 2 Ni; C to 1 Al and 1 Ni"}}, "at_the_top": {"bonds_to_the_slab_Å": {"Al1–Ni(s)": [2.35, 2.36], "Al1–Al(s)": [2.74, 2.76], "C2–Al(s)": [2.08]}, "own_bonds_Å": {"C2–H3": 1.11, "C2–H4": 1.1, "C2–H5": 1.1, "Al1–F6": 1.66}, "bader_charge_e": 0.07, "bader_charges_e": {"Al1": 1.61, "C2": -0.68, "H3": -0.01, "H4": 0.02, "H5": 0.01, "F6": -0.88}, "work_function_eV": {"clean": 4.89, "with_it": 5.14}, "d_band_centre_of_the_bonded_atoms_when_clean_eV": -1.53, "largest_move_of_a_slab_atom_Å": 0.15, "wavenumbers_cm-1": "92i 79 94 112 162 171 223 230 392 566 608 821 1178 1354 1365 2790 2922 2990", "structure_Å": "Al1 0.00 0.00 1.74; C2 -2.22 1.98 2.01; H3 -2.60 3.03 1.98; H4 -3.03 1.37 2.45; H5 -1.37 2.01 2.71; F6 0.07 -0.02 3.40; Al(s) 1.69 -1.23 -0.06; Al(s) -1.82 1.24 0.10; Ni(s) -0.86 -1.14 -0.12; Ni(s) 0.79 1.14 -0.16"}}, "run_times": ["a search for a fragment's poses with the learned potential PET-MAD (70 atoms): 590 s on 16 vCPUs (AMD EPYC).", "a search for a step's saddles with the learned potential PET-MAD (70 atoms): 832 s on 16 vCPUs (AMD EPYC).", "rev-vdW-DF2 search for a saddle and its ends in our DFT code, with the learned potential PET-MAD choosing the steps (70 atoms): 523 s on 16 vCPUs (AMD EPYC).", "rev-vdW-DF2 relaxation of a slab in our DFT code (64 atoms): 23 s on 16 vCPUs (AMD EPYC).", "rev-vdW-DF2 single point on a slab in our DFT code, with a search for lower electronic states, 3 runs (64 to 70 atoms): 11 to 212 s each on 16 vCPUs (AMD EPYC).", "r²SCAN+rVV10 single point on a slab in our DFT code, with a search for lower electronic states, 2 runs (64 to 70 atoms): 71 to 166 s each on 16 vCPUs (AMD EPYC).", "optB88-vdW single point on a slab in our DFT code, with a search for lower electronic states, 2 runs (64 to 70 atoms): 18 to 41 s each on 16 vCPUs (AMD EPYC).", "RPBE single point on a slab in our DFT code, with a search for lower electronic states, 2 runs (64 to 70 atoms): 17 to 40 s each on 16 vCPUs (AMD EPYC).", "searches for saddles and their ends with a learned potential, and not DFT (70 atoms): 9 s on one shared H100.", "rev-vdW-DF2 force constants of an adsorbate by finite differences in our DFT code (70 atoms): 381 s on 16 vCPUs (AMD EPYC)."]}